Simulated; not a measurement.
{"formula": "SrCa3Se4", "space_group": "Cmmm", "property": "refractive index and optical absorption", "method": {"name": "r²SCAN+rVV10 by independent particles, moved to HSE06's gap, without excitons, local fields, phonons or spin–orbit coupling", "program": "dft", "known_error": "In our tests on 54 crystals with direct gaps over 1.2 eV, it missed the refractive index measured below the gap by 3% on average, while Abbe numbers were about a quarter too high, and absorption near the edge was often only half the measured."}, "notes": ["The onsets share the error of HSE06's gap. In our tests on 150 semiconductors to which it gave 1 to 4 eV, HSE06 missed the measured gap by 0.3 eV on average, and was up to about 1 eV too narrow in ionic ones.", "The remaining notes are on the crystal's structure and ground state.", "The gap in r²SCAN+rVV10 is typically 20 to 30% too narrow, by our tests."], "caution": "Some of these results are doubtful; see the notes after them.", "structure": {"cell": {"a": 8.481, "b": 11.99, "c": 4.239}, "sites": [["Sr", "2a", 0, 0, 0], ["Ca", "2b", 0.5, 0, 0], ["Ca", "4f", 0.25, 0.25, 0.5], ["Se", "4h", 0.2589, 0, 0.5], ["Se", "4i", 0, 0.2544, 0]], "relaxed_in": "r²SCAN+rVV10", "starting_structure": "a calculated one from the Alexandria database"}, "values": {"refractive_index_at_long_wavelengths": 2.23, "electronic_permittivity": 4.98, "refractive_index_at_589_nm": 2.34, "birefringence_at_long_wavelengths": 0.001, "birefringence_at_589_nm": 0.001, "abbe_number": 15, "onset_of_direct_absorption_at_1_per_μm_eV": 3.79, "onset_above_band_gap_eV": 0.82, "onset_of_direct_absorption_at_10_per_μm_eV": 3.93, "direct_absorption_at_589_nm_per_μm": 0, "efficiency_of_an_ideal_solar_cell_0.5_μm_thick_by_direct_absorption_percent": 0.3}, "ground_state": {"method": "r²SCAN+rVV10", "program": "dft", "energy_above_hull_meV_per_atom": 12, "magnetic_order": "none"}, "notes_on_the_results": {"notes": ["Every transition is moved up by 0.50 eV, which makes the least direct gap 2.98 eV, as in HSE06. That is also its band gap, to within 0.02 eV.", "The transition across r²SCAN+rVV10's least direct gap, at Γ, is weak: its Kane energy 2|p|²/m is 0.02 eV, as a mean over polarisations (0.04 along a, 0.00 along b and 0.01 along c). That is summed over the 3 transitions within about 0.03 eV of the lowest. The first transition at that point whose mean Kane energy is 1 eV or more lies 0.87 eV higher.", "Direct absorption that is under 1 per μm, but can still matter in a thick piece, begins at the least direct gap of 2.98 eV.", "The polarisations' onsets lie close together: their spread, from where one reaches 1 per μm to where all do, is 0.04 eV.", "Up to 10 eV, the mean ε₂, smoothed, has a peak of 8.0 at 6.7 eV.", "Sunlight (AM1.5G) offers 2.0 mA/cm² above the band gap of 2.97 eV, of which a film 500 nm thick on a mirror, with no reflection at its front, absorbs 0.1. With only the radiative loss of a perfect absorber with that gap, a film's efficiency would be 0.3%.", "Spin–orbit coupling, which is left out, narrows the least direct gap by 0.14 eV, and may move the onsets by as much."]}, "run_times": {"this_property": ["HSE06 single point with band energies (8 atoms, 54 k-points, bands at 3 k-points): 24 s on 16 vCPUs (AMD EPYC).", "r²SCAN+rVV10 single point with independent-particle optics, 2 runs (8 atoms, 80 k-points): 20 s (1 k-point for the optics, 35 empty bands) and 3.7 min (60 empty bands) on 4 vCPUs (AMD EPYC).", "Together these used 23 vCPU-minutes."]}}